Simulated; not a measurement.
{"formula": "EuAlTaO5", "space_group": "C2/c", "property": "refractive index and optical absorption", "method": {"name": "r²SCAN by independent particles, moved to HSE06's gap, without excitons, local fields, phonons or spin–orbit coupling", "program": "dft", "known_error": "In our test on PbTe, whose gap spin–orbit coupling nearly closes, this method falsely made it a solar cell of 28% efficiency."}, "notes": ["Spin–orbit coupling, which is left out, may change the gap and this spectrum.", "The onsets share the error of HSE06's gap. In our tests on three rock-salt chalcogenides of divalent europium, HSE06's gap was 1 to 1.5 eV narrower than the measured one, and we have no test on its other compounds.", "The remaining notes are on the crystal's structure and ground state.", "r²SCAN can make the volume of a compound of divalent Eu 5% too small.", "r²SCAN puts europium's filled 4f states too high, so the real gap may be much wider than r²SCAN's.", "The ground state's two gaps alone don't show whether spin–orbit coupling has inverted the bands.", "With spin–orbit coupling a gap in r²SCAN is usually too narrow, unless the bands are inverted, so it needn't be nearer the real one than the gap without.", "r²SCAN can choose the wrong magnetic order, or give one to a crystal that really has none."], "caution": "Some of these results are doubtful; see the notes after them.", "structure": {"cell": {"a": 6.864, "b": 9.09, "c": 7.434, "beta": 114.54}, "sites": [["Eu", "4e", 0, 0.3307, 0.25], ["Al", "4e", 0, 0.6848, 0.25], ["Ta", "4a", 0, 0, 0], ["O", "4e", 0, 0.0648, 0.25], ["O", "8f", 0.0944, 0.2051, 0.6064], ["O", "8f", 0.1961, 0.4378, 0.9069]], "relaxed_in": "r²SCAN", "starting_structure": "a guess, made by putting other elements into another crystal's structure, and relaxing or resizing it with learned potentials"}, "values": {"refractive_index_at_long_wavelengths": 2.16, "electronic_permittivity": 4.65, "refractive_index_at_589_nm": 2.45, "refractive_index_at_589_nm_by_polarisation": {"along b": 2.25, "at 22° from a": 2.55, "at 47° from c": 2.58}, "birefringence_at_long_wavelengths": 0.022, "birefringence_at_589_nm": 0.326, "abbe_number": null, "onset_of_direct_absorption_at_1_per_μm_eV": 1.83, "onset_above_band_gap_eV": 0.1, "onset_of_direct_absorption_at_10_per_μm_eV": 1.96, "direct_absorption_at_589_nm_per_μm": 23, "efficiency_of_an_ideal_solar_cell_0.5_μm_thick_by_direct_absorption_percent": 24.9}, "ground_state": {"method": "r²SCAN", "program": "dft", "energy_above_hull_meV_per_atom": 11, "magnetic_order": "ferromagnetic", "kind_of_order_is_decided_in_this_method": false}, "notes_on_the_results": {"notes": ["Spin–orbit coupling takes much of r²SCAN's gap, so this spectrum, which lacks it, may be far from the real one.", "Every transition is moved up by 1.45 eV, which makes the least direct gap 1.75 eV, as in HSE06. That is also its band gap, to within 0.02 eV.", "The transition across r²SCAN's least direct gap, at Γ, is forbidden or nearly so: its Kane energy 2|p|²/m is under 0.01 eV. No transition at that point up to 3.0 eV higher has a mean Kane energy of 1 eV.", "The polarisations' onsets lie close together: their spread, from where one reaches 1 per μm to where all do, is 0.04 eV.", "Up to 9 eV, the mean ε₂, smoothed by 0.1 eV, has peaks of 4.5 at 2.1 eV, 0.53 at 4.8 eV and 6.0 at 7.2 eV.", "Light of 589 nm lies above the direct gap, so the index there is the real part of a complex one, which we haven't tested and which can change fast with the wavelength. The mean index doesn't rise from 656 nm to 486, where it is 2.92 and 1.77, so it has no Abbe number.", "Sunlight (AM1.5G) offers 21.7 mA/cm² above the band gap of 1.73 eV, of which a film 500 nm thick on a mirror, with no reflection at its front, absorbs 19.0. With only the radiative loss of a perfect absorber with that gap, a film's efficiency would be 24.9%. That is as uncertain as the absorption near the edge.", "The shift exceeds the gap that it corrects, so the strength of the absorption near the edge is uncertain. Where that absorption is strong, the index is uncertain too, even at long wavelengths. In a magnet one shift for all transitions is crude, and those within an ion's own shell, which colour many such crystals, are missing. r²SCAN misplaces the f levels of Eu, so the transitions from or to them are unreliable.", "The remaining notes are on the crystal's structure and ground state.", "The magnetic order is undecided, since the lowest states are too close to rank with confidence.", "The gap depends on the order: in r²SCAN and on the same k-points, another state, with opposed spins and no net moment, has a gap that is 0.07 eV wider."]}, "run_times": {"this_property": ["HSE06 single point with band energies (16 atoms, 45 k-points, bands at 7 k-points, spin-polarised): 23 s on 16 vCPUs (AMD EPYC).", "r²SCAN single point with independent-particle optics (16 atoms, 175 k-points, 151 bands, k·p interpolation between the k-points, spin-polarised): 31 s on 16 vCPUs (AMD EPYC).", "r²SCAN single point with independent-particle optics (16 atoms, 175 k-points, 1 k-point for the optics, 53 empty bands, spin-polarised): 26 s on 16 vCPUs (AMD EPYC).", "Together these used 21 vCPU-minutes."]}}